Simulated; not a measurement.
{"formula": "Ti4FeIr", "space_group": "P4/mmm", "property": "relaxed structure and formation energy", "method": {"name": "r²SCAN", "program": "dft", "known_error": "On magnetic metals in our tests, it missed measured formation enthalpies by 0.08 eV per atom and volumes by 2% on average. Its competing phases and elements may have used any of our builds. Put on one zero, their energies agreed within 0.13 meV per atom in nine of ten, but about one magnetic run in fifty ended in another state."}, "notes": ["A learned potential took the relaxation's first steps, and DFT finished it. No distortion of lower symmetry was looked for, except any that an order of spins or orbitals brings, so the crystal may be unstable against one.", "The values with spin–orbit coupling rest on a further run, with no atom moved and the spins started along c. All the others leave it out.", "The hull is built from a list of measured and predicted phases of these elements, in the same method. Most of those were relaxed by a learned potential and then loosely by DFT, which in a few left the potential's cell as it was.", "In our tests the cohesive energies of 22 transition metals missed by 0.4 eV per atom on average, and a compound carries its elements' errors in proportion.", "The states at the Fermi level are averaged over about 0.1 eV.", "A label such as Ti1 counts that element's sites, in the structure's order.", "The formation energy is relative to ω-Ti (lower in r²SCAN than its usual form), ferromagnetic bcc Fe and fcc Ir.", "Our list of phases has no other structure of this formula, so none was compared.", "r²SCAN puts the magnetic metals Cr, Fe and Co too low in energy beside many of their compounds, so one that has been made can seem unstable, most of all where that element is among its competing phases. In our tests, the formation energies of CoSb, Co₂P, Zr₂Co, HfCo₂, FeGe, FeSi and Cr₃Si lay about 0.1 to 0.2 eV per atom above measured ones, but those of Pt's alloys with Cr or Fe (CrPt₃, FePt, FePt₃ and Fe₃Pt) lay about as far below."], "caution": "Some of these results are doubtful; see the notes after them.", "values": {"formation_energy_eV_per_atom": -0.423, "energy_above_hull_meV_per_atom": 63, "cohesive_energy_eV_per_atom": 5.51, "band_gap_eV": 0.0, "states_at_fermi_level_per_eV_per_atom": 0.7, "unenhanced_sommerfeld_coefficient_mJ_per_K2_per_mol_of_atoms": 1.66, "density_g_per_cm3": 8.26, "volume_Å3_per_atom": 14.73, "magnetic_order": "ferromagnetic", "kind_of_order_is_decided_in_this_method": false, "net_moment_μB_per_formula_unit": 0.24, "formation_energy_with_spin_orbit_eV_per_atom": -0.421, "band_gap_with_spin_orbit_eV": 0.0, "states_at_fermi_level_with_spin_orbit_per_eV_per_atom": 0.71, "dimensions_of_bonding": 3, "is_polar": false, "nearest_neighbours_Å": {"Ti–Fe": 2.58, "Ti–Ir": 2.67}, "neighbours": {"Ti1": "4 Ir at 2.67 Å and 9 Ti (4 at 2.79, 4 at 3.03 and 1 at 3.19 Å)", "Ti2": "4 Fe at 2.58 Å and 9 Ti (4 at 2.79, 1 at 2.88 and 4 at 3.03 Å)", "Fe": "8 Ti at 2.58 Å and 4 Fe at 3.03 Å", "Ir": "8 Ti at 2.67 Å and 4 Ir at 3.03 Å"}, "lowest_mixture_of_other_formulas": [{"formula": "Ti3Ir", "space_group": "Pm-3n", "share_of_atoms": 0.667, "formation_energy_eV_per_atom": -0.614, "structure_is_from": "the Materials Project"}, {"formula": "TiFe", "space_group": "Pm-3m", "share_of_atoms": 0.333, "formation_energy_eV_per_atom": -0.228, "structure_is_from": "the Materials Project"}], "energy_above_that_mixture_meV_per_atom": 63}, "structure": {"cell": {"a": 3.026, "c": 9.652}, "sites": [["Ti", "2g", 0, 0, 0.3347], ["Ti", "2h", 0.5, 0.5, 0.1493], ["Fe", "1a", 0, 0, 0], ["Ir", "1d", 0.5, 0.5, 0.5]], "relaxed_in": "r²SCAN", "before_relaxation": {"source": "a calculated one from the Alexandria database", "space_group": "P4/mmm", "cell": {"a": 3.028, "c": 9.705}, "sites": [["Ti", "2g", 0, 0, 0.3334], ["Ti", "2h", 0.5, 0.5, 0.15], ["Fe", "1a", 0, 0, 0], ["Ir", "1d", 0.5, 0.5, 0.5]]}}, "notes_on_the_results": {"notes": ["The magnetic order is undecided, since the lowest states are too close to rank with confidence. DFT often gives a metal weak moments that the real one lacks, so this one's may not be real."]}, "run_times": {"relaxation_and_ground_state": ["The learned potential PET-OMat, first guess at the structure, which DFT may not use (6 atoms): 6 s on 4 vCPUs (AMD EPYC).", "r²SCAN single point, 14 runs: from 8 s (6 atoms, 486 k-points, light settings) to 35 s (6 atoms, 1,024 k-points, spin-polarised) on 4 vCPUs (AMD EPYC), summing to 4.7 min.", "r²SCAN single point, 6 runs (spin-polarised): from 22 s (12 atoms, 256 k-points, light settings) to 34 s (24 atoms, 128 k-points, light settings) on 16 vCPUs (AMD EPYC), summing to 2.5 min.", "r²SCAN relaxation (6 atoms, 432 k-points, 5 steps): 14 s on 4 vCPUs (AMD EPYC).", "r²SCAN relaxation, 5 runs: from 7 s (6 atoms, 1,024 k-points, 4 steps) to 45 s (12 atoms, 196 k-points, spin-polarised, 13 steps) on 16 vCPUs (AMD EPYC), summing to 1.8 min.", "r²SCAN single point, 3 runs (6 atoms, spin-polarised, light settings): from 26 s (484 k-points) to 32 s (486 k-points) on 4 vCPUs (AMD EPYC), summing to 85 s.", "r²SCAN relaxation, 2 runs (12 atoms, 196 k-points, spin-polarised, 10 steps): 99 s to 1.7 min each on 16 vCPUs (AMD EPYC).", "r²SCAN single point with band energies (6 atoms, 972 k-points, bands at 234 k-points, spin-polarised): 17 s on 16 vCPUs (AMD EPYC).", "r²SCAN single point with density of states (6 atoms, 200 k-points, 1,600-point k-mesh for the density of states, spin-polarised): 22 s on 4 vCPUs (AMD EPYC).", "r²SCAN+SOC single point with density of states (6 atoms, 200 k-points, 1,600-point k-mesh for the density of states): 23 s on 16 vCPUs (AMD EPYC).", "Together these used 2.7 vCPU-hours."]}}